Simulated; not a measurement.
{"formula": "Ba4TeSe3", "space_group": "Pmmm", "property": "spin–orbit splittings at the band edges", "method": {"name": "r²SCAN with spin–orbit coupling", "program": "dft", "known_error": "In our tests on 11 semiconductors with no atom heavier than tellurium, r²SCAN's split-off energies were typically 5% under the measured ones (in Carrier and Wei, arXiv:cond-mat/0403409), while its gaps are usually too narrow, and its spin splittings have had only one test against measurement (Sakano et al., arXiv:1205.3005)."}, "notes": ["The bands, and so the gap, were made self-consistent with spin–orbit coupling, with no atom moved.", "The crystal has an inversion, which with time reversal keeps every level twofold, so no band's spins are split.", "Coordinates of k are in the reciprocal axes of the conventional cell.", "The remaining notes are on the crystal's structure and ground state.", "The gap in r²SCAN+rVV10 is typically 20 to 30% too narrow, by our tests.", "With spin–orbit coupling a gap in r²SCAN+rVV10 is usually too narrow, so it needn't be nearer the real one than the gap without."], "caution": "Some of these results are doubtful; see the notes after them.", "structure": {"cell": {"a": 4.738, "b": 6.729, "c": 9.503}, "sites": [["Ba", "1a", 0, 0, 0], ["Ba", "1c", 0, 0, 0.5], ["Ba", "2t", 0.5, 0.5, 0.2625], ["Te", "1e", 0, 0.5, 0], ["Se", "1g", 0, 0.5, 0.5], ["Se", "2s", 0.5, 0, 0.253]], "relaxed_in": "r²SCAN+rVV10", "starting_structure": "a calculated one from the Open Quantum Materials Database"}, "values": {"r²SCAN_gap_without_the_coupling_eV": 2.16, "r²SCAN_gap_with_the_coupling_eV": 1.97, "valence_top_at": "Γ", "conduction_bottom_at": "zone-boundary point k = (0.5, 0, 0)", "valence_spin_splitting_meV": 0, "valence_spin_splitting_coefficient_α_eV_Å": 0, "conduction_spin_splitting_meV": 0, "conduction_spin_splitting_coefficient_α_eV_Å": 0}, "ground_state": {"method": "r²SCAN+rVV10", "program": "dft", "energy_above_hull_meV_per_atom": 19, "magnetic_order": "none"}, "notes_on_the_results": {"notes": ["Without the coupling, the valence edge at Γ has three levels within 82 meV. With it, the second pair of levels there lies 63 meV lower than the first, and the third 327 meV lower. The closest fit to one threefold level has a split-off energy of 290 meV. That doesn't count as a value, since without the coupling another level lies only 211 meV beyond them, and may be among those pairs.", "Without the coupling, the conduction edge isn't a threefold level that lies clear of the other bands, so it gets no split-off energy."]}, "run_times": {"this_property": ["r²SCAN single point, 2 runs (8 atoms): 9 s (36 k-points) and 24 s (120 k-points) on 4 vCPUs (AMD EPYC).", "r²SCAN single point with band energies, 2 runs (8 atoms, 36 k-points): 11 s (bands at 18 k-points) and 29 s (bands at 72 k-points) on 4 vCPUs (AMD EPYC).", "r²SCAN+SOC single point with band energies (8 atoms, 36 k-points, with a search for the band edges over many further k-points): 18 s on 16 vCPUs (AMD EPYC).", "Together these used 9.7 vCPU-minutes."]}}